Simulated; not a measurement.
{"formula": "CsMgRhF6", "space_group": "Imma", "property": "orbital make-up of the electronic states", "method": {"name": "r²SCAN, with Löwdin's projections of the states", "program": "our DFT code", "known_error": "In our tests on 61 crystals, our DFT code and VASP agreed within 0.05 eV on a centre and 1 point on a share nine times in ten, but another choice of orbitals often changes a share by 10 to 60% of itself, and typically moves a centre by 0.1 eV, or by 0.3 for an early metal's d and 0.7 for a metal's p."}, "notes": ["Our DFT code projects the states on free atoms' orbitals, made orthogonal by Löwdin's method, and our own script averages over energy, so counts and shares are approximate.", "A shell's centre is the mean energy of the middle 80% of its filled states, over all its element's atoms, and its marks are the means around their 10% and 90% points. Its count includes its share of the bonds, so a formally empty shell has one too.", "What a shell has below the lowest energy that is counted, as in the 2s bands of N, O and F, is left out, so its count can be short.", "Energies are from the valence-band top, and states are counted down to −12 eV, or −17 for Cs 5p. A shell may have gaps between its marks, so its centre is a mean and needn't be a level. Weight in a distant band can pull a mark far out, and the centre too.", "The shares of the highest filled and the lowest empty state are means over any states that are degenerate with them. Those within 0.3 eV can differ, since a flatter band nearby can outweigh that state.", "The rest of the states lies in shells that aren't named, such as most elements' outer s, or in no orbital, as between the atoms. Most metals' empty p shells aren't projected on, so their neighbours' counts and shares take in part of that weight.", "The empty d shell of Cs isn't projected on, so the other atoms' shares take in part of that weight.", "These states are calculated without spin–orbit coupling, which would split Cs 5p.", "The remaining notes are on the crystal's structure and ground state.", "In our tests on compounds of Rh, Ir, Pd, Pt or Au with oxygen or a halogen, the gap in r²SCAN was typically 30 to 50% narrower than HSE06's, which may itself be too wide."], "structure": {"cell": {"a": 7.274, "b": 7.319, "c": 10.455}, "sites": [["Cs", "4e", 0, 0.25, 0.6422], ["Mg", "4a", 0, 0, 0], ["Rh", "4c", 0.25, 0.25, 0.25], ["F", "4e", 0, 0.25, 0.3278], ["F", "4e", 0, 0.25, 0.9405], ["F", "16j", 0.1964, 0.0513, 0.1281]], "relaxed_in": "r²SCAN", "starting_structure": "a calculated one from the Alexandria database"}, "values": {"filled_shells": {"Cs 5p": {"electrons_per_atom": 6.0, "centre_eV": -6.76, "lower_mark_eV": -7.0, "upper_mark_eV": -5.7}, "Rh 4d": {"electrons_per_atom": 7.0, "centre_eV": -1.93, "lower_mark_eV": -6.3, "upper_mark_eV": -0.1}, "F 2p": {"electrons_per_atom": 5.7, "centre_eV": -4.1, "lower_mark_eV": -6.2, "upper_mark_eV": -2.3}}, "shares_within_0.3_eV_of_the_valence_band_top_percent": {"Rh 4d": 73, "F 2p": 26, "the rest": 2}, "shares_within_0.3_eV_of_the_conduction_band_bottom_percent": {"Rh 4d": 71, "F 2p": 21, "the rest": 7}, "shares_of_the_highest_filled_state_percent": {"Rh 4d": 72, "F 2p": 26, "the rest": 1}, "shares_of_the_lowest_empty_state_percent": {"Rh 4d": 73, "F 2p": 20, "the rest": 8}}, "ground_state": {"method": "r²SCAN", "program": "our DFT code", "energy_above_hull_meV_per_atom": 0, "magnetic_order": "none"}, "notes_on_the_results": {"notes": ["The highest energy at which Cs 5p holds most of the states is −6.53 eV, with no empty range between that and the next filled states."]}, "run_times": {"this_property": ["Our DFT code, r²SCAN single point with density of states (18 atoms, 5×5×5 k-mesh, 11×11×11 k-mesh for the density of states): 90 s on 16 vCPUs (Intel Xeon)."]}}